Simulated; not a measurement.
{"series": "A molecule breaks one of a surface atom's bonds (the proton's relay: none; the surface: Si(110), with one H on each top Si atom; the site: 1; the bond: to *Si (a back bond); the atom's end groups: F; the atom's bonds to the solid: 3)", "what_changes": "the etchant", "about": "These values are gathered from the members' own records, and the series may have further members that aren't given here. A pair of members is compared in the methods that have both. The methods disagree on it if two put it in opposite orders, each by more than any stated margin, and it's otherwise too close to tell if one is within that margin. Signs are counted likewise. A percentage is null where the mean size is within the margin. Agreement between methods doesn't show that they're right.", "quantities": [{"quantity": "the barrier from the lowest earlier minimum on the surface to the saddle, in eV", "methods_and_checks": [{"for": ["F₂", "H₂O₂"], "about": "Plane-wave PAW DFT on slabs in VASP 6.6.1, with no zero-point terms. A learned potential proposed the structures, r²SCAN+rVV10 converged them, and any other method is a single point on those. Where 17 saddles from the same search were set against experiments, mostly for small molecules on silicon and metals, r²SCAN+rVV10's energy from the gas was off by 0.38 eV on average (70% of their mean size), and too low in 16. Against seven measured activation energies of eliminations from silanes, halodisilanes and germanes in the gas, r²SCAN+rVV10 with zero-point terms was off by 0.18 eV on average (8%), and missed our mark on the changes between like reactions (0.28 eV off, or about 100% of their mean size). On those molecules ωB97M-V (7%) and CCSD(T) (5%) met our marks. The highest step of one atom's removal didn't predict the measured activation energies of eight whole etches of Si and SiO₂, and missed our mark. Three of those, all by halogens or their atoms, had a stage for which no path to a stable product was found, and the other five were off by 0.8 eV on average (about 80%). These checks, and any counts of repeated searches, are from calculations in our DFT code, another code. The quickest 26 of 28 steps that were searched afresh in both codes had the same sort of outcome, though in one a search found only a part of the path. Their r²SCAN+rVV10 barriers and other energies differed by a mean 0.018 eV (under 2%), and by at most 0.05 eV but for two reaction energies (0.13 and 0.28 eV), whose searches probably found different products. The other 2 weren't compared. RPBE has no dispersion term, so can put a state that dispersion binds, as it does a large adsorbed molecule, far too high. The methods' agreement is therefore also counted without it."}, {"for": ["HCl", "HF", "H₂O"], "about": "Plane-wave PAW DFT on slabs in VASP 6.6.1, with no zero-point terms. A learned potential proposed the structures, r²SCAN+rVV10 converged them, and any other method is a single point on those. Where 17 saddles from the same search were set against experiments, mostly for small molecules on silicon and metals, r²SCAN+rVV10's energy from the gas was off by 0.38 eV on average (70% of their mean size), and too low in 16. Against seven measured activation energies of eliminations from silanes, halodisilanes and germanes in the gas, r²SCAN+rVV10 with zero-point terms was off by 0.18 eV on average (8%), and missed our mark on the changes between like reactions (0.28 eV off, or about 100% of their mean size). On those molecules ωB97M-V (7%) and CCSD(T) (5%) met our marks. The highest step of one atom's removal didn't predict the measured activation energies of eight whole etches of Si and SiO₂, and missed our mark. Three of those, all by halogens or their atoms, had a stage for which no path to a stable product was found, and the other five were off by 0.8 eV on average (about 80%). These checks, and any counts of repeated searches, are from calculations in our DFT code, another code. The quickest 26 of 28 steps that were searched afresh in both codes had the same sort of outcome, though in one a search found only a part of the path. Their r²SCAN+rVV10 barriers and other energies differed by a mean 0.018 eV (under 2%), and by at most 0.05 eV but for two reaction energies (0.13 and 0.28 eV), whose searches probably found different products. The other 2 weren't compared. RPBE has no dispersion term, so can put a state that dispersion binds, as it does a large adsorbed molecule, far too high. The methods' agreement is therefore also counted without it. A value “on a cluster” is a hybrid's on the slab, corrected to the named method on a cluster that is cut from it, and so isn't independent of that hybrid's."}], "members": [{"member": "F₂", "note": "No path was found. A search for the etchant's first reaction there has a record of its own. In the surface after the step F86 lies 2.0 Å under Si49, where it may not get directly from the gas."}, {"member": "HCl", "r²SCAN+rVV10": 2.08, "CCSD(T) on a cluster": 2.42, "HSE06-D3(BJ)": 2.16, "rev-vdW-DF2": 1.96, "RPBE": 2.36, "ωB97M-V on a cluster": 2.34}, {"member": "HF", "r²SCAN+rVV10": 1.75, "CCSD(T) on a cluster": 2.05, "HSE06-D3(BJ)": 1.87, "rev-vdW-DF2": 1.69, "RPBE": 1.87, "ωB97M-V on a cluster": 1.89}, {"member": "H₂O", "note": "Its own record lists a doubt.", "r²SCAN+rVV10": 1.27, "CCSD(T) on a cluster": 1.42, "HSE06-D3(BJ)": 1.27, "rev-vdW-DF2": 1.24, "RPBE": 1.47, "ωB97M-V on a cluster": 1.29}, {"member": "H₂O₂", "note": "No path was found. A search for the etchant's first reaction there has a record of its own."}], "agreement": {"margin": 0.03, "all methods but CCSD(T) on a cluster and RPBE and ωB97M-V on a cluster": {"on_each_member's_sign": {"agree": 3, "disagree": 0}, "on_each_pair's_order": {"agree": 3, "disagree": 0}}, "all methods": {"on_each_member's_sign": {"agree": 3, "disagree": 0}, "on_each_pair's_order": {"agree": 3, "disagree": 0}}, "HSE06-D3(BJ) against r²SCAN+rVV10": {"on_each_member's_sign": {"agree": 3, "disagree": 0}, "on_each_pair's_order": {"agree": 3, "disagree": 0}, "mean_difference": 0.0667, "mean_absolute_difference_as_percent_of_the_mean_size": 3.9, "mean_absolute_difference_in_changes_between_members_as_percent_of_their_mean_size": 14.8}, "rev-vdW-DF2 against r²SCAN+rVV10": {"on_each_member's_sign": {"agree": 3, "disagree": 0}, "on_each_pair's_order": {"agree": 3, "disagree": 0}, "mean_difference": -0.07, "mean_absolute_difference_as_percent_of_the_mean_size": 4.1, "mean_absolute_difference_in_changes_between_members_as_percent_of_their_mean_size": 11.1}, "CCSD(T) on a cluster against r²SCAN+rVV10": {"on_each_member's_sign": {"agree": 3, "disagree": 0}, "on_each_pair's_order": {"agree": 3, "disagree": 0}, "mean_difference": 0.263, "mean_absolute_difference_as_percent_of_the_mean_size": 15.5, "mean_absolute_difference_in_changes_between_members_as_percent_of_their_mean_size": 23.5}, "RPBE against r²SCAN+rVV10": {"on_each_member's_sign": {"agree": 3, "disagree": 0}, "on_each_pair's_order": {"agree": 3, "disagree": 0}, "mean_difference": 0.2, "mean_absolute_difference_as_percent_of_the_mean_size": 11.8, "mean_absolute_difference_in_changes_between_members_as_percent_of_their_mean_size": 19.8}, "ωB97M-V on a cluster against r²SCAN+rVV10": {"on_each_member's_sign": {"agree": 3, "disagree": 0}, "on_each_pair's_order": {"agree": 3, "disagree": 0}, "mean_difference": 0.14, "mean_absolute_difference_as_percent_of_the_mean_size": 8.2, "mean_absolute_difference_in_changes_between_members_as_percent_of_their_mean_size": 29.6}}}, {"quantity": "the largest rise on the whole way from the reactants to the products, any desorption included, in eV", "methods_and_checks": [{"for": ["F₂", "H₂O₂"], "about": "Plane-wave PAW DFT on slabs in VASP 6.6.1, with no zero-point terms. A learned potential proposed the structures, r²SCAN+rVV10 converged them, and any other method is a single point on those. Where 17 saddles from the same search were set against experiments, mostly for small molecules on silicon and metals, r²SCAN+rVV10's energy from the gas was off by 0.38 eV on average (70% of their mean size), and too low in 16. Against seven measured activation energies of eliminations from silanes, halodisilanes and germanes in the gas, r²SCAN+rVV10 with zero-point terms was off by 0.18 eV on average (8%), and missed our mark on the changes between like reactions (0.28 eV off, or about 100% of their mean size). On those molecules ωB97M-V (7%) and CCSD(T) (5%) met our marks. The highest step of one atom's removal didn't predict the measured activation energies of eight whole etches of Si and SiO₂, and missed our mark. Three of those, all by halogens or their atoms, had a stage for which no path to a stable product was found, and the other five were off by 0.8 eV on average (about 80%). These checks, and any counts of repeated searches, are from calculations in our DFT code, another code. The quickest 26 of 28 steps that were searched afresh in both codes had the same sort of outcome, though in one a search found only a part of the path. Their r²SCAN+rVV10 barriers and other energies differed by a mean 0.018 eV (under 2%), and by at most 0.05 eV but for two reaction energies (0.13 and 0.28 eV), whose searches probably found different products. The other 2 weren't compared. RPBE has no dispersion term, so can put a state that dispersion binds, as it does a large adsorbed molecule, far too high. The methods' agreement is therefore also counted without it."}, {"for": ["HCl", "HF", "H₂O"], "about": "Plane-wave PAW DFT on slabs in VASP 6.6.1, with no zero-point terms. A learned potential proposed the structures, r²SCAN+rVV10 converged them, and any other method is a single point on those. Where 17 saddles from the same search were set against experiments, mostly for small molecules on silicon and metals, r²SCAN+rVV10's energy from the gas was off by 0.38 eV on average (70% of their mean size), and too low in 16. Against seven measured activation energies of eliminations from silanes, halodisilanes and germanes in the gas, r²SCAN+rVV10 with zero-point terms was off by 0.18 eV on average (8%), and missed our mark on the changes between like reactions (0.28 eV off, or about 100% of their mean size). On those molecules ωB97M-V (7%) and CCSD(T) (5%) met our marks. The highest step of one atom's removal didn't predict the measured activation energies of eight whole etches of Si and SiO₂, and missed our mark. Three of those, all by halogens or their atoms, had a stage for which no path to a stable product was found, and the other five were off by 0.8 eV on average (about 80%). These checks, and any counts of repeated searches, are from calculations in our DFT code, another code. The quickest 26 of 28 steps that were searched afresh in both codes had the same sort of outcome, though in one a search found only a part of the path. Their r²SCAN+rVV10 barriers and other energies differed by a mean 0.018 eV (under 2%), and by at most 0.05 eV but for two reaction energies (0.13 and 0.28 eV), whose searches probably found different products. The other 2 weren't compared. RPBE has no dispersion term, so can put a state that dispersion binds, as it does a large adsorbed molecule, far too high. The methods' agreement is therefore also counted without it. A value “on a cluster” is a hybrid's on the slab, corrected to the named method on a cluster that is cut from it, and so isn't independent of that hybrid's."}], "members": [{"member": "F₂", "note": "No path was found. A search for the etchant's first reaction there has a record of its own. In the surface after the step F86 lies 2.0 Å under Si49, where it may not get directly from the gas."}, {"member": "HCl", "r²SCAN+rVV10": 2.08, "CCSD(T) on a cluster": 2.42, "HSE06-D3(BJ)": 2.16, "rev-vdW-DF2": 1.96, "RPBE": 2.36, "ωB97M-V on a cluster": 2.34}, {"member": "HF", "r²SCAN+rVV10": 1.75, "CCSD(T) on a cluster": 2.05, "HSE06-D3(BJ)": 1.87, "rev-vdW-DF2": 1.69, "RPBE": 1.87, "ωB97M-V on a cluster": 1.89}, {"member": "H₂O", "note": "Its own record lists a doubt.", "r²SCAN+rVV10": 1.27, "CCSD(T) on a cluster": 1.42, "HSE06-D3(BJ)": 1.27, "rev-vdW-DF2": 1.24, "RPBE": 1.47, "ωB97M-V on a cluster": 1.29}, {"member": "H₂O₂", "note": "No path was found. A search for the etchant's first reaction there has a record of its own."}], "agreement": {"margin": 0.03, "all methods but CCSD(T) on a cluster and RPBE and ωB97M-V on a cluster": {"on_each_member's_sign": {"agree": 3, "disagree": 0}, "on_each_pair's_order": {"agree": 3, "disagree": 0}}, "all methods": {"on_each_member's_sign": {"agree": 3, "disagree": 0}, "on_each_pair's_order": {"agree": 3, "disagree": 0}}, "HSE06-D3(BJ) against r²SCAN+rVV10": {"on_each_member's_sign": {"agree": 3, "disagree": 0}, "on_each_pair's_order": {"agree": 3, "disagree": 0}, "mean_difference": 0.0667, "mean_absolute_difference_as_percent_of_the_mean_size": 3.9, "mean_absolute_difference_in_changes_between_members_as_percent_of_their_mean_size": 14.8}, "rev-vdW-DF2 against r²SCAN+rVV10": {"on_each_member's_sign": {"agree": 3, "disagree": 0}, "on_each_pair's_order": {"agree": 3, "disagree": 0}, "mean_difference": -0.07, "mean_absolute_difference_as_percent_of_the_mean_size": 4.1, "mean_absolute_difference_in_changes_between_members_as_percent_of_their_mean_size": 11.1}, "CCSD(T) on a cluster against r²SCAN+rVV10": {"on_each_member's_sign": {"agree": 3, "disagree": 0}, "on_each_pair's_order": {"agree": 3, "disagree": 0}, "mean_difference": 0.263, "mean_absolute_difference_as_percent_of_the_mean_size": 15.5, "mean_absolute_difference_in_changes_between_members_as_percent_of_their_mean_size": 23.5}, "RPBE against r²SCAN+rVV10": {"on_each_member's_sign": {"agree": 3, "disagree": 0}, "on_each_pair's_order": {"agree": 3, "disagree": 0}, "mean_difference": 0.2, "mean_absolute_difference_as_percent_of_the_mean_size": 11.8, "mean_absolute_difference_in_changes_between_members_as_percent_of_their_mean_size": 19.8}, "ωB97M-V on a cluster against r²SCAN+rVV10": {"on_each_member's_sign": {"agree": 3, "disagree": 0}, "on_each_pair's_order": {"agree": 3, "disagree": 0}, "mean_difference": 0.14, "mean_absolute_difference_as_percent_of_the_mean_size": 8.2, "mean_absolute_difference_in_changes_between_members_as_percent_of_their_mean_size": 29.6}}}, {"quantity": "the saddle's energy from the gas, in eV", "methods_and_checks": [{"for": ["F₂", "H₂O₂"], "about": "Plane-wave PAW DFT on slabs in VASP 6.6.1, with no zero-point terms. A learned potential proposed the structures, r²SCAN+rVV10 converged them, and any other method is a single point on those. Where 17 saddles from the same search were set against experiments, mostly for small molecules on silicon and metals, r²SCAN+rVV10's energy from the gas was off by 0.38 eV on average (70% of their mean size), and too low in 16. Against seven measured activation energies of eliminations from silanes, halodisilanes and germanes in the gas, r²SCAN+rVV10 with zero-point terms was off by 0.18 eV on average (8%), and missed our mark on the changes between like reactions (0.28 eV off, or about 100% of their mean size). On those molecules ωB97M-V (7%) and CCSD(T) (5%) met our marks. The highest step of one atom's removal didn't predict the measured activation energies of eight whole etches of Si and SiO₂, and missed our mark. Three of those, all by halogens or their atoms, had a stage for which no path to a stable product was found, and the other five were off by 0.8 eV on average (about 80%). These checks, and any counts of repeated searches, are from calculations in our DFT code, another code. The quickest 26 of 28 steps that were searched afresh in both codes had the same sort of outcome, though in one a search found only a part of the path. Their r²SCAN+rVV10 barriers and other energies differed by a mean 0.018 eV (under 2%), and by at most 0.05 eV but for two reaction energies (0.13 and 0.28 eV), whose searches probably found different products. The other 2 weren't compared. RPBE has no dispersion term, so can put a state that dispersion binds, as it does a large adsorbed molecule, far too high. The methods' agreement is therefore also counted without it."}, {"for": ["HCl", "HF", "H₂O"], "about": "Plane-wave PAW DFT on slabs in VASP 6.6.1, with no zero-point terms. A learned potential proposed the structures, r²SCAN+rVV10 converged them, and any other method is a single point on those. Where 17 saddles from the same search were set against experiments, mostly for small molecules on silicon and metals, r²SCAN+rVV10's energy from the gas was off by 0.38 eV on average (70% of their mean size), and too low in 16. Against seven measured activation energies of eliminations from silanes, halodisilanes and germanes in the gas, r²SCAN+rVV10 with zero-point terms was off by 0.18 eV on average (8%), and missed our mark on the changes between like reactions (0.28 eV off, or about 100% of their mean size). On those molecules ωB97M-V (7%) and CCSD(T) (5%) met our marks. The highest step of one atom's removal didn't predict the measured activation energies of eight whole etches of Si and SiO₂, and missed our mark. Three of those, all by halogens or their atoms, had a stage for which no path to a stable product was found, and the other five were off by 0.8 eV on average (about 80%). These checks, and any counts of repeated searches, are from calculations in our DFT code, another code. The quickest 26 of 28 steps that were searched afresh in both codes had the same sort of outcome, though in one a search found only a part of the path. Their r²SCAN+rVV10 barriers and other energies differed by a mean 0.018 eV (under 2%), and by at most 0.05 eV but for two reaction energies (0.13 and 0.28 eV), whose searches probably found different products. The other 2 weren't compared. RPBE has no dispersion term, so can put a state that dispersion binds, as it does a large adsorbed molecule, far too high. The methods' agreement is therefore also counted without it. A value “on a cluster” is a hybrid's on the slab, corrected to the named method on a cluster that is cut from it, and so isn't independent of that hybrid's."}], "members": [{"member": "F₂", "note": "No path was found. A search for the etchant's first reaction there has a record of its own. In the surface after the step F86 lies 2.0 Å under Si49, where it may not get directly from the gas."}, {"member": "HCl", "r²SCAN+rVV10": 1.85, "CCSD(T) on a cluster": 2.19, "HSE06-D3(BJ)": 1.91, "rev-vdW-DF2": 1.74, "RPBE": 2.35, "ωB97M-V on a cluster": 2.11}, {"member": "HF", "r²SCAN+rVV10": 1.45, "CCSD(T) on a cluster": 1.79, "HSE06-D3(BJ)": 1.6, "rev-vdW-DF2": 1.42, "RPBE": 1.79, "ωB97M-V on a cluster": 1.63}, {"member": "H₂O", "note": "Its own record lists a doubt.", "r²SCAN+rVV10": 1.03, "CCSD(T) on a cluster": 1.22, "HSE06-D3(BJ)": 1.06, "rev-vdW-DF2": 1.02, "RPBE": 1.48, "ωB97M-V on a cluster": 1.09}, {"member": "H₂O₂", "note": "No path was found. A search for the etchant's first reaction there has a record of its own."}], "agreement": {"margin": 0.03, "all methods but CCSD(T) on a cluster and RPBE and ωB97M-V on a cluster": {"on_each_member's_sign": {"agree": 3, "disagree": 0}, "on_each_pair's_order": {"agree": 3, "disagree": 0}}, "all methods": {"on_each_member's_sign": {"agree": 3, "disagree": 0}, "on_each_pair's_order": {"agree": 3, "disagree": 0}}, "HSE06-D3(BJ) against r²SCAN+rVV10": {"on_each_member's_sign": {"agree": 3, "disagree": 0}, "on_each_pair's_order": {"agree": 3, "disagree": 0}, "mean_difference": 0.08, "mean_absolute_difference_as_percent_of_the_mean_size": 5.5, "mean_absolute_difference_in_changes_between_members_as_percent_of_their_mean_size": 14.6}, "rev-vdW-DF2 against r²SCAN+rVV10": {"on_each_member's_sign": {"agree": 3, "disagree": 0}, "on_each_pair's_order": {"agree": 3, "disagree": 0}, "mean_difference": -0.05, "mean_absolute_difference_as_percent_of_the_mean_size": 3.5, "mean_absolute_difference_in_changes_between_members_as_percent_of_their_mean_size": 12.2}, "CCSD(T) on a cluster against r²SCAN+rVV10": {"on_each_member's_sign": {"agree": 3, "disagree": 0}, "on_each_pair's_order": {"agree": 3, "disagree": 0}, "mean_difference": 0.29, "mean_absolute_difference_as_percent_of_the_mean_size": 20.1, "mean_absolute_difference_in_changes_between_members_as_percent_of_their_mean_size": 18.3}, "RPBE against r²SCAN+rVV10": {"on_each_member's_sign": {"agree": 3, "disagree": 0}, "on_each_pair's_order": {"agree": 3, "disagree": 0}, "mean_difference": 0.43, "mean_absolute_difference_as_percent_of_the_mean_size": 29.8, "mean_absolute_difference_in_changes_between_members_as_percent_of_their_mean_size": 19.5}, "ωB97M-V on a cluster against r²SCAN+rVV10": {"on_each_member's_sign": {"agree": 3, "disagree": 0}, "on_each_pair's_order": {"agree": 3, "disagree": 0}, "mean_difference": 0.167, "mean_absolute_difference_as_percent_of_the_mean_size": 11.5, "mean_absolute_difference_in_changes_between_members_as_percent_of_their_mean_size": 24.4}}}, {"quantity": "the reaction energy, in eV", "methods_and_checks": [{"for": ["F₂", "H₂O₂"], "about": "Plane-wave PAW DFT on slabs in VASP 6.6.1, with no zero-point terms. A learned potential proposed the structures, r²SCAN+rVV10 converged them, and any other method is a single point on those. Where 17 saddles from the same search were set against experiments, mostly for small molecules on silicon and metals, r²SCAN+rVV10's energy from the gas was off by 0.38 eV on average (70% of their mean size), and too low in 16. Against seven measured activation energies of eliminations from silanes, halodisilanes and germanes in the gas, r²SCAN+rVV10 with zero-point terms was off by 0.18 eV on average (8%), and missed our mark on the changes between like reactions (0.28 eV off, or about 100% of their mean size). On those molecules ωB97M-V (7%) and CCSD(T) (5%) met our marks. The highest step of one atom's removal didn't predict the measured activation energies of eight whole etches of Si and SiO₂, and missed our mark. Three of those, all by halogens or their atoms, had a stage for which no path to a stable product was found, and the other five were off by 0.8 eV on average (about 80%). These checks, and any counts of repeated searches, are from calculations in our DFT code, another code. The quickest 26 of 28 steps that were searched afresh in both codes had the same sort of outcome, though in one a search found only a part of the path. Their r²SCAN+rVV10 barriers and other energies differed by a mean 0.018 eV (under 2%), and by at most 0.05 eV but for two reaction energies (0.13 and 0.28 eV), whose searches probably found different products. The other 2 weren't compared. RPBE has no dispersion term, so can put a state that dispersion binds, as it does a large adsorbed molecule, far too high. The methods' agreement is therefore also counted without it."}, {"for": ["HCl", "HF", "H₂O"], "about": "Plane-wave PAW DFT on slabs in VASP 6.6.1, with no zero-point terms. A learned potential proposed the structures, r²SCAN+rVV10 converged them, and any other method is a single point on those. Where 17 saddles from the same search were set against experiments, mostly for small molecules on silicon and metals, r²SCAN+rVV10's energy from the gas was off by 0.38 eV on average (70% of their mean size), and too low in 16. Against seven measured activation energies of eliminations from silanes, halodisilanes and germanes in the gas, r²SCAN+rVV10 with zero-point terms was off by 0.18 eV on average (8%), and missed our mark on the changes between like reactions (0.28 eV off, or about 100% of their mean size). On those molecules ωB97M-V (7%) and CCSD(T) (5%) met our marks. The highest step of one atom's removal didn't predict the measured activation energies of eight whole etches of Si and SiO₂, and missed our mark. Three of those, all by halogens or their atoms, had a stage for which no path to a stable product was found, and the other five were off by 0.8 eV on average (about 80%). These checks, and any counts of repeated searches, are from calculations in our DFT code, another code. The quickest 26 of 28 steps that were searched afresh in both codes had the same sort of outcome, though in one a search found only a part of the path. Their r²SCAN+rVV10 barriers and other energies differed by a mean 0.018 eV (under 2%), and by at most 0.05 eV but for two reaction energies (0.13 and 0.28 eV), whose searches probably found different products. The other 2 weren't compared. RPBE has no dispersion term, so can put a state that dispersion binds, as it does a large adsorbed molecule, far too high. The methods' agreement is therefore also counted without it. A value “on a cluster” is a hybrid's on the slab, corrected to the named method on a cluster that is cut from it, and so isn't independent of that hybrid's."}], "members": [{"member": "F₂", "note": "Its own record lists a doubt. A search for the etchant's first reaction there has a record of its own. In the surface after the step F86 lies 2.0 Å under Si49, where it may not get directly from the gas.", "r²SCAN+rVV10": -7.6, "HSE06-D3(BJ)": -7.32, "rev-vdW-DF2": -7.2, "RPBE": -6.75}, {"member": "HCl", "r²SCAN+rVV10": -0.63, "CCSD(T) on a cluster": -0.58, "HSE06-D3(BJ)": -0.55, "rev-vdW-DF2": -0.59, "RPBE": -0.18, "ωB97M-V on a cluster": -0.68}, {"member": "HF", "r²SCAN+rVV10": -1.01, "CCSD(T) on a cluster": -0.94, "HSE06-D3(BJ)": -0.78, "rev-vdW-DF2": -0.89, "RPBE": -0.66, "ωB97M-V on a cluster": -1.01}, {"member": "H₂O", "note": "Its own record lists a doubt.", "r²SCAN+rVV10": -0.59, "CCSD(T) on a cluster": -0.53, "HSE06-D3(BJ)": -0.4, "rev-vdW-DF2": -0.5, "RPBE": -0.17, "ωB97M-V on a cluster": -0.61}, {"member": "H₂O₂", "note": "Its own record lists a doubt. A search for the etchant's first reaction there has a record of its own.", "r²SCAN+rVV10": -4.86, "HSE06-D3(BJ)": -4.62, "rev-vdW-DF2": -4.53, "RPBE": -3.88}], "agreement": {"margin": 0.03, "all methods but RPBE and CCSD(T) on a cluster and ωB97M-V on a cluster": {"on_each_member's_sign": {"agree": 5, "disagree": 0}, "on_each_pair's_order": {"agree": 10, "disagree": 0}}, "all methods": {"on_each_member's_sign": {"agree": 5, "disagree": 0}, "on_each_pair's_order": {"agree": 9, "disagree": 0, "too_close_to_tell": 1}}, "HSE06-D3(BJ) against r²SCAN+rVV10": {"on_each_member's_sign": {"agree": 5, "disagree": 0}, "on_each_pair's_order": {"agree": 10, "disagree": 0}, "mean_difference": 0.204, "mean_absolute_difference_as_percent_of_the_mean_size": 6.9, "mean_absolute_difference_in_changes_between_members_as_percent_of_their_mean_size": 2.5}, "rev-vdW-DF2 against r²SCAN+rVV10": {"on_each_member's_sign": {"agree": 5, "disagree": 0}, "on_each_pair's_order": {"agree": 10, "disagree": 0}, "mean_difference": 0.196, "mean_absolute_difference_as_percent_of_the_mean_size": 6.7, "mean_absolute_difference_in_changes_between_members_as_percent_of_their_mean_size": 5.3}, "RPBE against r²SCAN+rVV10": {"on_each_member's_sign": {"agree": 5, "disagree": 0}, "on_each_pair's_order": {"agree": 9, "disagree": 0, "too_close_to_tell": 1}, "mean_difference": 0.61, "mean_absolute_difference_as_percent_of_the_mean_size": 20.8, "mean_absolute_difference_in_changes_between_members_as_percent_of_their_mean_size": 9.3}, "CCSD(T) on a cluster against r²SCAN+rVV10": {"on_each_member's_sign": {"agree": 3, "disagree": 0}, "on_each_pair's_order": {"agree": 3, "disagree": 0}, "mean_difference": 0.06, "mean_absolute_difference_as_percent_of_the_mean_size": 8.1, "mean_absolute_difference_in_changes_between_members_as_percent_of_their_mean_size": 4.8}, "ωB97M-V on a cluster against r²SCAN+rVV10": {"on_each_member's_sign": {"agree": 3, "disagree": 0}, "on_each_pair's_order": {"agree": 3, "disagree": 0}, "mean_difference": -0.0233, "mean_absolute_difference_as_percent_of_the_mean_size": 3.1, "mean_absolute_difference_in_changes_between_members_as_percent_of_their_mean_size": 11.9}}}, {"quantity": "the adsorption energy, in eV", "methods_and_checks": ["Plane-wave PAW DFT on slabs in VASP 6.6.1, with no zero-point terms. A learned potential proposed the structures, r²SCAN+rVV10 converged them, and any other method is a single point on those. Where 17 saddles from the same search were set against experiments, mostly for small molecules on silicon and metals, r²SCAN+rVV10's energy from the gas was off by 0.38 eV on average (70% of their mean size), and too low in 16. Against seven measured activation energies of eliminations from silanes, halodisilanes and germanes in the gas, r²SCAN+rVV10 with zero-point terms was off by 0.18 eV on average (8%), and missed our mark on the changes between like reactions (0.28 eV off, or about 100% of their mean size). On those molecules ωB97M-V (7%) and CCSD(T) (5%) met our marks. The highest step of one atom's removal didn't predict the measured activation energies of eight whole etches of Si and SiO₂, and missed our mark. Three of those, all by halogens or their atoms, had a stage for which no path to a stable product was found, and the other five were off by 0.8 eV on average (about 80%). These checks, and any counts of repeated searches, are from calculations in our DFT code, another code. The quickest 26 of 28 steps that were searched afresh in both codes had the same sort of outcome, though in one a search found only a part of the path. Their r²SCAN+rVV10 barriers and other energies differed by a mean 0.018 eV (under 2%), and by at most 0.05 eV but for two reaction energies (0.13 and 0.28 eV), whose searches probably found different products. The other 2 weren't compared. RPBE has no dispersion term, so can put a state that dispersion binds, as it does a large adsorbed molecule, far too high. The methods' agreement is therefore also counted without it. A value “on a cluster” is a hybrid's on the slab, corrected to the named method on a cluster that is cut from it, and so isn't independent of that hybrid's."], "members": [{"member": "HCl", "r²SCAN+rVV10": -0.23, "CCSD(T) on a cluster": -0.23, "HSE06-D3(BJ)": -0.25, "rev-vdW-DF2": -0.23, "RPBE": -0.01, "ωB97M-V on a cluster": -0.23}, {"member": "HF", "r²SCAN+rVV10": -0.3, "CCSD(T) on a cluster": -0.25, "HSE06-D3(BJ)": -0.27, "rev-vdW-DF2": -0.27, "RPBE": -0.09, "ωB97M-V on a cluster": -0.26}, {"member": "H₂O", "note": "Its own record lists a doubt.", "r²SCAN+rVV10": -0.24, "CCSD(T) on a cluster": -0.2, "HSE06-D3(BJ)": -0.21, "rev-vdW-DF2": -0.22, "RPBE": 0.0, "ωB97M-V on a cluster": -0.2}], "agreement": {"margin": 0.03, "all methods but CCSD(T) on a cluster and RPBE and ωB97M-V on a cluster": {"on_each_member's_sign": {"agree": 3, "disagree": 0}, "on_each_pair's_order": {"agree": 1, "disagree": 0, "too_close_to_tell": 2}}, "all methods": {"on_each_member's_sign": {"agree": 1, "disagree": 0, "too_close_to_tell": 2}, "on_each_pair's_order": {"agree": 1, "disagree": 0, "too_close_to_tell": 2}}, "HSE06-D3(BJ) against r²SCAN+rVV10": {"on_each_member's_sign": {"agree": 3, "disagree": 0}, "on_each_pair's_order": {"agree": 1, "disagree": 0, "too_close_to_tell": 2}, "mean_difference": 0.0133, "mean_absolute_difference_as_percent_of_the_mean_size": 10.4, "mean_absolute_difference_in_changes_between_members_as_percent_of_their_mean_size": 71.4}, "rev-vdW-DF2 against r²SCAN+rVV10": {"on_each_member's_sign": {"agree": 3, "disagree": 0}, "on_each_pair's_order": {"agree": 2, "disagree": 0, "too_close_to_tell": 1}, "mean_difference": 0.0167, "mean_absolute_difference_as_percent_of_the_mean_size": 6.5, "mean_absolute_difference_in_changes_between_members_as_percent_of_their_mean_size": 42.9}, "CCSD(T) on a cluster against r²SCAN+rVV10": {"on_each_member's_sign": {"agree": 3, "disagree": 0}, "on_each_pair's_order": {"agree": 1, "disagree": 0, "too_close_to_tell": 2}, "mean_difference": 0.03, "mean_absolute_difference_as_percent_of_the_mean_size": 11.7, "mean_absolute_difference_in_changes_between_members_as_percent_of_their_mean_size": 71.4}, "RPBE against r²SCAN+rVV10": {"on_each_member's_sign": {"agree": 1, "disagree": 0, "too_close_to_tell": 2}, "on_each_pair's_order": {"agree": 2, "disagree": 0, "too_close_to_tell": 1}, "mean_difference": 0.223, "mean_absolute_difference_as_percent_of_the_mean_size": 87.0, "mean_absolute_difference_in_changes_between_members_as_percent_of_their_mean_size": 42.9}, "ωB97M-V on a cluster against r²SCAN+rVV10": {"on_each_member's_sign": {"agree": 3, "disagree": 0}, "on_each_pair's_order": {"agree": 1, "disagree": 0, "too_close_to_tell": 2}, "mean_difference": 0.0267, "mean_absolute_difference_as_percent_of_the_mean_size": 10.4, "mean_absolute_difference_in_changes_between_members_as_percent_of_their_mean_size": 57.1}}}]}